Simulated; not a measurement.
{"material": "amorphous Co₄₅Fe₂₈B₂₂Sc₅", "nominal_atomic_percent": {"B": 22.0, "Co": 45.0, "Fe": 28.0, "Sc": 5.0}, "how_its_cells_were_made": "The learned potential PET-OMat-S 1.0 cooled 4 melts of about 100 atoms (starting temperature 2500 to 2900 K) at 69 to 80 K/ps, with its pressure corrected to DFT's, to 45% of their starting temperature, and then to 300 K in a few ps. VASP, in r²SCAN at one k-point, with collinear spin from a ferromagnetic start, then relaxed each glass's atoms and volume at 0 K. So fast a quench leaves more disorder than a real glass has, and the composition may really crystallise or unmix.", "cell": "Number 3 of 4. One cell's values scatter about the glass's.", "atoms_in_the_cell": {"B": 22, "Co": 45, "Fe": 28, "Sc": 5}, "structure": {"method": "A learned potential's quench, relaxed in r²SCAN by VASP.", "cubic_cell_side_angstrom": 10.148, "positions_angstrom": {"B": [[2.04, 7.06, 9.09], [6.16, 2.91, 9.52], [9.23, 10.03, 5.99], [9.37, 3.06, 4.49], [2.17, 3.78, 9.17], [9.79, 9.07, 1.85], [1.74, 4.48, 7.5], [6.25, 3.97, 6.24], [2.35, 1.44, 5.55], [4.82, 4.85, 6.61], [5.65, 2.41, 1.01], [2.78, 0.01, 2.48], [1.38, 5.68, 4.98], [9.69, 9.29, 7.68], [8.24, 8.19, 8.26], [1.75, 1.37, 1.78], [3.04, 3.01, 5.09], [2.97, 8.31, 6.27], [6.68, 7.82, 5.42], [3.44, 6.29, 2.69], [7.93, 0.46, 10.04], [8.94, 4.4, 8.94]], "Co": [[6.29, 8.06, 7.4], [8.07, 6.64, 4.49], [3.41, 5.36, 8.42], [9.88, 3.19, 0.27], [1.16, 8.91, 3.15], [7.8, 9.59, 1.73], [9.2, 7.22, 2.41], [3.68, 0.09, 9.36], [8.89, 1.94, 6.23], [4.85, 8.81, 5.28], [4.54, 1.14, 5.52], [7.36, 5.59, 2.54], [9.98, 4.99, 3.92], [8.54, 8.11, 6.33], [8.07, 2.38, 9.06], [2.77, 9.8, 4.58], [1.88, 6.74, 7.04], [2.79, 7.12, 4.69], [6.53, 3.17, 2.93], [7.01, 9.96, 5.48], [4.87, 3.46, 4.86], [2.42, 4.56, 3.6], [9.85, 0.85, 9.08], [3.74, 8.11, 8.4], [6.8, 5.95, 6.46], [8.98, 9.22, 4.04], [0.9, 8.91, 6.07], [10.08, 7.35, 8.33], [8.93, 5.7, 0.41], [7.91, 3.84, 7.3], [6.77, 8.9, 9.46], [5.91, 0.95, 9.77], [5.24, 10.1, 7.53], [0.2, 7.25, 4.72], [2.97, 10.13, 7.02], [1.49, 9.1, 8.64], [7.68, 4.25, 4.7], [6.77, 4.48, 0.51], [2.16, 3.29, 1.11], [7.23, 7.26, 0.86], [7.56, 1.96, 1.21], [4.42, 6.8, 6.63], [7.72, 6.22, 8.62], [1.53, 6.69, 2.73], [5.81, 4.45, 8.31]], "Fe": [[0.67, 2.76, 2.96], [8.69, 3.67, 2.36], [9.75, 1.03, 1.43], [0.57, 4.94, 1.66], [8.36, 1.37, 3.54], [0.25, 3.12, 8.03], [1.42, 9.75, 0.81], [0.7, 7.35, 0.61], [9.2, 8.95, 9.99], [2.96, 4.88, 5.93], [0.43, 0.95, 4.56], [5.36, 6.56, 9.38], [3.95, 8.35, 3.0], [6.65, 8.17, 3.25], [1.85, 1.61, 9.58], [5.18, 6.65, 1.67], [6.74, 2.13, 5.22], [5.3, 9.02, 1.05], [3.14, 8.07, 0.61], [3.79, 1.32, 1.13], [2.85, 1.88, 3.48], [0.82, 0.96, 7.03], [1.08, 3.27, 5.6], [2.79, 5.62, 0.59], [4.18, 3.33, 9.84], [0.77, 5.33, 9.15], [7.81, 0.18, 7.79], [6.24, 2.07, 7.53]], "Sc": [[4.43, 4.05, 2.18], [9.61, 5.42, 6.55], [5.27, 5.96, 4.35], [5.51, 0.7, 3.13], [3.47, 2.6, 7.45]]}}, "density": {"method": "The volume that VASP's r²SCAN gave after the learned potential's quench.", "known_error": "Against 31 measured amorphous metals it was 3% high on average, and its root-mean-square error in a change was 9%.", "g_per_cm3": 7.43}}